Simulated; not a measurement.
{"material": "amorphous C₄₅N₂₆Si₂₁H₈ at 2.887 g/cm³", "nominal_atomic_percent": {"C": 45.0, "H": 8.0, "N": 26.0, "Si": 21.0}, "how_its_cells_were_made": "Learned potentials (NEPs) cooled 6 melts of about 106 atoms (starting temperature 4000 K) at 8.8 to 35 K/ps, at the stated density. Of several coolings of each, the amorphous one of lowest energy was annealed by the learned potential PET-MAD. The amorphous ones were 5 from NEP89. VASP, in r²SCAN+rVV10 without spin, then relaxed each glass's atoms at 0 K. Springs hindered gas molecules from forming while it was hot. The density is an input. So fast a quench leaves far more dangling bonds than a real film has, and the composition may really crystallise or unmix.", "caution": "Some of these results are doubtful; see the notes after them.", "remarks": ["Some of these results are doubtful; see the notes after them."], "cells": 5, "density": {"method": "It's an input.", "g_per_cm3": 2.89}, "pressure": {"method": "The static pressure at that density, in r²SCAN+rVV10 by our DFT code.", "known_error": "It was within 1.5 GPa of VASP's in 19 films. It depends on the quench, and isn't a prediction of a deposited film's stress.", "gpa": 7.5}, "thermal_conductivity": {"method": "Calculated by the harmonic theory of Allen and Feldman, in r²SCAN+rVV10 without spin, by our plane-wave PAW DFT code. That relaxed each cell's atoms again at its volume, to 0.003 eV/Å, and found its force constants by perturbation theory, at 500 eV and the k-point (¼, ¼, ¼). They were interpolated to 4×4×4 wavevectors. The long-ranged forces of the Born charges are left out in every cell, and the levels there are smeared by 0.05 eV. A mode's diffusivity sums its couplings to the others by the heat flux, and we gave that sum's delta function a Gaussian's standard deviation of 2.2 to 2.3 meV, which is four spacings of the lower half of the modes. The modes have Bose–Einstein statistics, and the structure is frozen at every temperature. Anharmonicity, the long free paths of sound waves, any electrons' heat and a film's interfaces are left out.", "known_error": "It failed its check, and can read far too low. For 17 films of silicon nitride, silicon and carbon at room temperature, it gave a median 0.7 of the measured value, and 0.4 to 1.0 for eight in ten. It told them apart no better than one constant does. Hydrogenated silicon came out at a third of the measured value, and a bulk diamond-like carbon at under a tenth. Three carbon films read 0.8 to 1.5 at room temperature, and 0.4 to 0.9 at 100 K.", "numerical_tests": "In tests on ten networks' cells, more k-points moved the value at 300 K by 1% or less, and the Born charges' forces by up to 3%. Twice the atoms raised silicon's by 11%. VASP's force constants, with our own sum, agreed within about 1% in one cell.", "cautions": ["Some of these results are doubtful; see the notes after them."], "at_300_k_w_per_m_k": 1.47, "its_standard_error_over_the_cells": 0.02, "by_cell_at_300_k_w_per_m_k": {"1": 1.48, "2": 1.52, "3": 1.44, "4": 1.52, "5": 1.39}, "thermal_diffusivity_at_300_k_mm2_per_s": 0.707, "by_temperature_w_per_m_k": {"100 K": 0.474, "150 K": 0.805, "200 K": 1.08, "250 K": 1.3, "300 K": 1.47, "400 K": 1.71, "500 K": 1.85, "600 K": 1.95}, "notes_on_the_results": {"cautions": ["In every cell, halving or doubling the Gaussian changes the value at 100 K by 20 to 24%.", "Cell 4: Its response to a field was very uneven, or off by over 10% by the program's estimate, so it was run again without the field."]}}, "minimum_thermal_conductivity": {"method": "Cahill and Pohl's formula, for comparison, with the speeds of sound from Voigt's averages of VASP's r²SCAN+rVV10 elastic constants. For those a learned potential proposed how the ions follow a strain.", "known_error": "For 17 films, the value at 300 K was a median 0.75 of the measured one, and 0.55 to 1.5 for eight in ten. It told them apart no better than one constant does.", "longitudinal_and_transverse_speeds_km_per_s": [11.2, 6.33], "at_300_k_w_per_m_k": 1.8, "at_high_temperature_w_per_m_k": 3.1}, "thermodynamics": {"method": "Our harmonic sums over the same r²SCAN+rVV10 modes of our DFT code, at constant volume.", "known_error": "They weren't checked against measurements. They leave out anharmonicity, expansion, the glass transition and the configurational entropy.", "heat_capacity_j_per_g_k": {"100 K": 0.138, "150 K": 0.288, "200 K": 0.442, "250 K": 0.588, "300 K": 0.721, "400 K": 0.939, "500 K": 1.1, "600 K": 1.22}, "vibrational_entropy_at_300_k_j_per_k_and_mole_of_atoms": 7.19, "zero_point_energy_mev_per_atom": 152.0}, "vibrations": {"method": "Our sums over the same harmonic r²SCAN+rVV10 modes and Allen–Feldman diffusivities of our DFT code, with the cells pooled. A participation ratio is 1 where all atoms share a mode's energy equally.", "known_error": "They weren't checked against measurements. In four cells of various glasses, VASP's wavenumbers agreed within about 5 cm⁻¹ (root mean square). So small a cell describes the lowest band poorly, and overstates a localised mode's participation ratio.", "columns": ["per cent of the modes", "their mean diffusivity in mm²/s", "per cent of the conductivity at 300 K", "their mean participation ratio at Γ"], "by_wavenumber_per_cm": {"0 to 200": [4.3, 1.701, 23.0, 0.41], "200 to 400": [17.4, 0.846, 40.1, 0.42], "400 to 600": [17.5, 0.616, 22.6, 0.43], "600 to 800": [16.3, 0.419, 9.7, 0.38], "800 to 1000": [16.3, 0.243, 3.4, 0.22], "1000 to 1200": [11.4, 0.177, 1.0, 0.18], "1200 to 1400": [7.3, 0.081, 0.2, 0.12], "1400 to 1600": [5.1, 0.047, 0.0, 0.09], "1600 to 1800": [1.6, 0.014, 0.0, 0.05], "1800 to 2000": [0.1, 0.0, 0.0, 0.02], "2800 to 3000": [0.3, 0.0, 0.0, 0.01], "3000 to 3200": [1.1, 0.0, 0.0, 0.01], "3200 to 3400": [0.6, 0.0, 0.0, 0.01], "3400 to 3600": [0.5, 0.0, 0.0, 0.01], "3600 to 3800": [0.1, 0.0, 0.0, 0.01]}}, "notes_on_the_results": {"caution": ["Some or all of this glass's cells have partly unmixed, into domains about as wide as a cell. So the values can depend on the cell's size, and needn't be a uniform glass's."], "remarks": ["1 of the 6 melts ended with crystallites or stacked layers, and is left out."]}, "run_times": ["r²SCAN+rVV10 relaxation, perturbation theory and Allen–Feldman sums in our DFT code, 5 runs (105 to 107 atoms): 389 to 446 s each on 16 vCPUs (AMD EPYC).", "r²SCAN+rVV10 relaxation, perturbation theory with a field and Allen–Feldman sums in our DFT code (105 atoms): 565 s on 16 vCPUs (AMD EPYC)."]}